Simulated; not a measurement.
{"formula": "Y2Hf2O5Se2", "space_group": "I4/mmm", "property": "spin–orbit splittings at the band edges", "method": {"name": "r²SCAN with spin–orbit coupling", "program": "dft", "known_error": "In our tests on 11 semiconductors with no atom heavier than tellurium, r²SCAN's split-off energies were typically 5% under the measured ones (in Carrier and Wei, arXiv:cond-mat/0403409), while its gaps are usually too narrow, and its spin splittings have had only one test against measurement (Sakano et al., arXiv:1205.3005)."}, "notes": ["The bands, and so the gap, were made self-consistent with spin–orbit coupling, with no atom moved.", "The crystal has an inversion, which with time reversal keeps every level twofold, so no band's spins are split.", "The remaining notes are on the crystal's structure and ground state.", "The gap in r²SCAN is typically 20 to 30% too narrow, by our tests.", "With spin–orbit coupling a gap in r²SCAN is usually too narrow, so it needn't be nearer the real one than the gap without."], "caution": "Some of these results are doubtful; see the notes after them.", "values": {"r²SCAN_gap_without_the_coupling_eV": 2.6, "r²SCAN_gap_with_the_coupling_eV": 2.46, "valence_top_at": "Γ", "conduction_bottom_at": "Γ", "valence_spin_splitting_meV": 0, "valence_spin_splitting_coefficient_α_eV_Å": 0, "conduction_spin_splitting_meV": 0, "conduction_spin_splitting_coefficient_α_eV_Å": 0}, "structure": {"cell": {"a": 3.944, "c": 24.362}, "sites": [["Y", "4e", 0, 0, 0.3343], ["Hf", "4e", 0, 0, 0.0796], ["O", "2a", 0, 0, 0], ["O", "8g", 0, 0.5, 0.1031], ["Se", "4e", 0, 0, 0.2065]], "relaxed_in": "r²SCAN", "starting_structure": "a calculated one, made by putting other elements into a structure from the Materials Project or the Crystallography Open Database and relaxing it with the learned potential PET-OMat"}, "ground_state": {"method": "r²SCAN", "program": "dft", "energy_above_hull_meV_per_atom": 35, "magnetic_order": "none"}, "notes_on_the_results": {"notes": ["Without the coupling, the valence edge at Γ has three levels within 556 meV. With it, the second pair of levels there lies 222 meV lower than the first, and the third 762 meV lower. The closest fit to one threefold level has a split-off energy of 398 meV. That doesn't count as a value, since levels so far apart may be unrelated, and fit by chance.", "Without the coupling, the conduction edge at Γ has three levels within 64 meV. With it, the second pair of levels there lies 46 meV higher than the first, and the third 74 meV higher. The closest fit to one threefold level has a split-off energy of 32 meV, with the reverse of the coupling's sign in p orbitals. That doesn't count as a value, since unrelated levels can fit so small an energy by chance."]}, "run_times": {"this_property": ["r²SCAN+SOC single point with band energies (11 atoms, 49 k-points, with a search for the band edges over many further k-points): 20 s on 16 vCPUs (AMD EPYC)."]}}